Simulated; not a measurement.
{"formula": "Sr2MgRuO6", "space_group": "R-3", "property": "magnetic ordering temperature, exchange couplings and magnons", "method": {"name": "r²SCAN linear response, with a classical Monte Carlo", "program": "The DFT code and UppASD 6.0.2"}, "notes": ["These values belong to the calculated collinear order, which may well not be the real one, and another order would have others.", "The spins are turned slightly, with all the electrons free to relax, and the energy is mapped on E = −Σ J e·e over pairs of unit vectors, so a positive J favours parallel spins.", "The Curie–Weiss temperature is much rougher than an ordering temperature, and can have the wrong sign where couplings compete.", "A coupling's neighbours are the number of such pairs that an atom of its first site has, on average.", "The remaining notes are on the crystal's structure and ground state.", "Without a U, r²SCAN can turn an insulating oxide or halide with moments into a metal.", "r²SCAN can give a metal moments that are too large, or that the real one lacks, and can choose the wrong order."], "caution": "Some of these results are doubtful; see the notes after them.", "structure": {"cell": {"a": 5.565, "c": 13.545}, "sites": [["Sr", "6c", 0, 0, 0.25], ["Mg", "3a", 0, 0, 0], ["Ru", "3b", 0, 0, 0.5], ["O", "18f", 0.0113, 0.474, 0.2476]], "relaxed_in": "r²SCAN", "starting_structure": "a calculated one from the Alexandria database"}, "values": {"curie_temperature_K": 169, "mean_field_temperature_K": 255, "curie_weiss_temperature_K": 255, "model_keeps_the_order": true, "magnon_bandwidth_meV": 114, "spin_wave_stiffness_meV_Å2": 157, "exchange_stiffness_pJ_per_m": 1.0, "mean_spins_with_what_they_induce_μB": {"Ru": 2.0}, "chief_couplings": [{"pair": "Ru–Ru", "distance_Å": 5.54, "neighbours": 6, "J_meV": 7.89}, {"pair": "Ru–Ru", "distance_Å": 5.57, "neighbours": 6, "J_meV": 7.27}, {"pair": "Ru–Ru", "distance_Å": 7.85, "neighbours": 6, "J_meV": -2.79}, {"pair": "Ru–Ru", "distance_Å": 9.58, "neighbours": 6, "J_meV": -0.25}, {"pair": "Ru–Ru", "distance_Å": 9.63, "neighbours": 18, "J_meV": -0.22}, {"pair": "Ru–Ru", "distance_Å": 11.08, "neighbours": 6, "J_meV": -0.35}]}, "ground_state": {"method": "r²SCAN", "program": "dft", "energy_above_hull_meV_per_atom": 0, "magnetic_order": "ferromagnetic"}, "notes_on_the_results": {"notes": ["An oxide or a halide without a gap is often a false metal, whose couplings can be far from the real crystal's.", "In this calculation it is a metal.", "All of one atom's couplings add up to: Ru +65.9 meV. The model fades them out between 12 and 24 Å, and each sum is of the faded ones, though the chief couplings are given whole.", "In the model this order is stable against every small turn, so no spiral, canting or other order lies lower.", "The magnons are from linear spin-wave theory without anisotropy. The higher magnons would be broadened by the electrons' spin flips.", "The response is on a k-mesh of 729 points, with a smearing of 0.1 eV.", "A metal's distant couplings converge slowly. In our test on 142 metals of up to 16 atoms, by the force theorem, a k-mesh 1.5 times as fine, with the couplings faded out by 36 Å, changed the mean-field temperature by a median 1%. It changed those stiffnesses and magnon speeds that we would give as values by a median 3%, and one in ten by over 14%, and it reversed the order's stability against small turns in 9 of the metals.", "The remaining notes are on the crystal's structure and ground state.", "The Ru ions lie on a symmetry axis and, by a rough count from the net moment, may have their d level partly filled. Uniform strains that split it led to no clearly lower state, but no run started from a Jahn–Teller distortion that alternates from ion to ion. So r²SCAN could have missed a gap that needs such a distortion, or an order of the orbitals or charges.", "The ground state leaves out spin–orbit coupling, which is strong on Ru, and can change or remove the moments, and with them the order and any gap."]}, "run_times": {"this_property": ["r²SCAN single point (10 atoms, 5×5×5 k-mesh, spin-polarised, light settings): 11 s on 4 vCPUs (AMD EPYC).", "r²SCAN single point with exchange couplings (10 atoms, 9×9×9 k-mesh, spin-polarised): 4.2 min on 4 vCPUs (Intel Xeon).", "UppASD, classical Heisenberg Monte Carlo temperature scan with the model's ground state and spin waves (1 spin and 229 couplings per cell, supercells of some thousands of spins): 5.0 min on 2 vCPUs (AMD EPYC).", "Together these used 27 vCPU-minutes."]}}